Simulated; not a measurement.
{"formula": "KIn2I3", "space_group": "I4/mmm", "property": "band gap", "method": {"name": "HSE06, without phonons or spin–orbit coupling, but for the values that name the coupling", "program": "dft", "known_error": "In our tests on 31 oxides and halides of Zn, Cd, Ga, In, Ge, Sn or Sb, HSE06's gap was nearly always narrower than the measured one, by 0.55 eV on average."}, "notes": ["HSE06's band edges were sought on its k-mesh, at points where the ground state's bands lie at or near their edges, and where its own levels pointed to a narrower gap. So a place that symmetry doesn't fix is usually taken from those bands, and is only rough.", "The change that spin–orbit coupling makes to the gap is from HSE06 made self-consistent with it.", "Coordinates of k are in the reciprocal axes of the conventional cell."], "structure": {"cell": {"a": 4.893, "c": 20.828}, "sites": [["K", "2a", 0, 0, 0], ["In", "4e", 0, 0, 0.3335], ["I", "2b", 0, 0, 0.5], ["I", "4e", 0, 0, 0.167]], "relaxed_in": "r²SCAN+rVV10", "starting_structure": "a calculated one from the Alexandria database"}, "values": {"band_gap_eV": 2.07, "gap_type": "indirect, but nearly direct", "valence_top_at": "near k = (0.53, 0, 0.03)", "conduction_bottom_at": "zone-boundary point k = (0.5, 0, 0.5)", "least_direct_gap_eV": 2.1, "least_direct_gap_at": "zone-boundary point k = (0.5, 0, 0.5)", "band_gap_with_spin_orbit_eV": 2.01, "least_direct_gap_with_spin_orbit_eV": 2.03}, "ground_state": {"method": "r²SCAN+rVV10", "program": "dft", "energy_above_hull_meV_per_atom": 44, "band_gap_eV": 1.74, "band_gap_with_spin_orbit_eV": 1.68, "magnetic_order": "none"}, "notes_on_the_results": {"notes": ["At their nearest, the two edges' k-points lie 0.15 Å⁻¹ apart."]}, "run_times": {"this_property": ["HSE06 single point with band energies, 2 runs (6 atoms, bands at 2 k-points): 8 s (25 k-points) and 19 s (75 k-points) on 16 vCPUs.", "HSE06+SOC single point with band energies (6 atoms, 25 k-points, bands at 2 k-points): 45 s on 16 vCPUs (AMD EPYC).", "Together these used 19 vCPU-minutes."]}}